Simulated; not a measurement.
{"formula": "NdAuAs2", "space_group": "Pnma", "property": "optical response and colour of a metal", "method": {"name": "r²SCAN", "program": "our DFT code", "known_error": "In our tests on 21 metals, its reflectance near 633 nm missed the measured one by 4 percentage points in the median, but by 19 to 28 in copper, TiN and AuAl₂, and in an earlier test by 38 in VN."}, "notes": ["The spectrum is that of independent particles, without local fields or spin–orbit coupling. The free electrons' damping isn't calculated, but taken as 0.1 eV. The transitions between bands are smeared by 0.1 eV, and their lifetimes, which would smooth peaks and dips, are left out.", "A reflectance is a flat surface's at normal incidence, and the colour is that of its mirror reflection in daylight. They and ε are means over polarisations. The film is free-standing and has that mean ε, and the sunlight is AM1.5G. The sphere is far smaller than the wavelength, and a value for a range is a mean over photon energy.", "r²SCAN puts the filled d bands of Au too high, so any transitions from them begin too low, in a true metal by some tenths of an eV. The 4f electrons of Nd are held in the core, so every transition from or to them is missing.", "The lowest plasmon is taken as the first energy at which ε₁ rises through zero with an ε₂ under 2, or under 5 if that zero is sharp. The strongest peak of energy loss can lie far higher. Over 8 eV ε₁ often grazes zero, so the plasmon can be many eV wide, and another zero could have counted. Its energy hasn't been tested against measurement.", "The remaining notes are on the crystal's structure and ground state.", "Nd is calculated as trivalent, with its 4f electrons held in the core, so their moment and levels are left out. Its PAW file is pslibrary's, regenerated with an added f projector that was set by agreement with VASP.", "The ground state's values with spin–orbit coupling are our DFT code's without it, plus the changes that VASP finds in r²SCAN, since our DFT code can't add it with our PAW files that hold 4f electrons in the core."], "values": {"unscreened_plasma_energy_of_free_electrons_eV": 2.31, "least_unscreened_plasma_energy_over_polarisations_eV": 1.03, "polarisation_of_plasmon_and_onset": "along b", "lowest_plasmon_eV": 14.46, "interband_onset_eV": null, "reflectance_percent": {"450 nm": 50, "550 nm": 51, "633 nm": 49, "650 nm": 49}, "permittivity_at_633_nm": {"ε1": 13, "ε2": 20}, "interband_ε2": {"0.5 eV": 13, "0.75 eV": 19, "1 eV": 13, "1.25 eV": 17, "1.5 eV": 19, "2 eV": 20, "3 eV": 18, "5 eV": 9.1}, "colour_CIELAB": {"L*": 76, "a*": -2, "b*": 1, "C*": 2}, "sunlight_absorbed_by_an_opaque_piece_percent": 51, "daylight_through_a_10_nm_film_percent": 20, "width_of_hyperbolic_range_eV": 0.05, "absorption_of_a_small_sphere_in_water_um2_per_um3": {"400 to 700 nm": 10, "700 to 1350 nm": 3.4}, "mean_interband_ε2_from_800_to_2500_nm": 16}, "structure": {"cell": {"a": 20.925, "b": 4.044, "c": 4.148}, "sites": [["Nd", "4c", 0.1172, 0.25, 0.2211], ["Au", "4c", 0.2454, 0.25, 0.6646], ["As", "4c", 0.0024, 0.25, 0.6938], ["As", "4c", 0.3405, 0.25, 0.2287]], "relaxed_in": "r²SCAN", "starting_structure": "a calculated one from the Materials Project"}, "ground_state": {"method": "r²SCAN", "program": "our DFT code", "energy_above_hull_meV_per_atom": 42, "magnetic_order_without_4f_moments": "none"}, "notes_on_the_results": {"notes": ["The free electrons' plasma energy is 2.31 eV (1.0 along a, 3.2 along b and 2.2 along c). The plasmon is given for light polarised along b, where the crystal conducts best. That polarisation's ε₁ first rises through zero at 0.47 eV, but with an ε₂ of 25 that is too damped to count as a plasmon. The lowest zero that is sharp, or has little loss, is the plasmon at 14.46 eV.", "Up to 8 eV, the mean ε₂ of the transitions between bands has local peaks of 19 at 0.7 eV and 22 at 2.3 eV. For light polarised along b, the ε₂ of the transitions between bands is already over 1 at 0.3 eV, the lowest energy that is looked at, so no onset is given. A clear window, in which it stays under 1 just above the plasmon, is looked for only where the plasmon lies under 5 eV.", "At 633 nm, depending on the polarisation, it reflects 48% along a, 51% along b and 47% along c, a contrast of 4 points.", "The absorption of a small sphere of it in water has no strong, clear peak between 0.5 and 5 eV, but rises to 56 μm² per μm³ by 5 eV. The sphere's plasmon needs ε₁ near −3.5 and a small ε₂.", "From 0.3 eV, the lowest energy that is looked at, to 0.35 eV the crystal is hyperbolic: ε₁ is negative for one polarisation and positive for another, and in both larger in size than ε₂. The loss matters least at 0.30 eV, where ε is 19 + 9.4i along a, −60 + 44i along b and −17 + 33i along c. Its upper end is set by the negative ε₁, and just beyond it ε is −31 + 32i along b."]}, "run_times": {"this_property": ["Our DFT code, r²SCAN single point with independent-particle optics (16 atoms, 216 k-points, 108-point k-mesh for the optics, 241 bands, k·p interpolation between the k-points): 86 s on 16 vCPUs (AMD EPYC)."]}}